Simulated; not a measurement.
{"formula": "Ba2PbUS6", "space_group": "C2/m", "property": "relaxed structure and formation energy", "method": {"name": "r²SCAN+rVV10", "program": "dft", "known_error": "On compounds of Pa to Cm in our tests, with or without rVV10, it missed over 50 measured formation enthalpies by 0.07 to 0.08 eV per atom and 147 volumes by 2.2% on average. Its competing phases and elements may have used any of our builds. Put on one zero, their energies agreed within 0.13 meV per atom in nine of ten, but about one magnetic run in fifty ended in another state."}, "notes": ["A learned potential took the relaxation's first steps, and DFT finished it. No distortion of lower symmetry was looked for, except any that an order of spins or orbitals brings, so the crystal may be unstable against one.", "The values with spin–orbit coupling rest on a further run, with no atom moved. All the others leave it out. With Pa to Cm we haven't tested the coupling's effect on the formation energy against measurement, and it can differ much between functionals and between programs.", "The hull is built from a list of measured and predicted phases of these elements, in the same method. Most of those were relaxed by a learned potential and then loosely by DFT, which in a few left the potential's cell as it was.", "In our tests the cohesive energies of Th to Cm missed by up to 1 eV per atom.", "Without spin–orbit coupling, which lowers free atoms of Tl, Pb, Bi and Po, the cohesive energy is too high.", "A label such as S1 counts that element's sites, in the structure's order.", "Through its 9 S, Ba shares faces with 1 Ba, 1 Pb and 2 U, edges with 4 Ba, 3 Pb and 1 U, and corners with 6 Ba and 1 U. Through its 6 S, Pb shares faces with 2 Ba, edges with 6 Ba, and corners with 6 U. Through its 6 S, U shares faces with 4 Ba, edges with 2 Ba, and corners with 2 Ba and 6 Pb.", "The formation energy is relative to bcc Ba, fcc Pb, α-U and orthorhombic S₈.", "Our list of phases has no other structure of this formula, so none was compared.", "Uranium has no stable isotope, so this crystal is radioactive.", "Without spin–orbit coupling, the gap in r²SCAN+rVV10 of a compound of Pb, Bi or Po can be far wider than the real one, as it is in PbTe and Bi₂Te₃.", "With spin–orbit coupling a gap in r²SCAN+rVV10 is usually too narrow, so it needn't be nearer the real one than the gap without."], "structure": {"cell": {"a": 12.556, "b": 7.213, "c": 7.55, "beta": 124.56}, "sites": [["Ba", "4i", 0.2472, 0, 0.7344], ["Pb", "2a", 0, 0, 0], ["U", "2d", 0, 0.5, 0.5], ["S", "4i", 0.2683, 0, 0.1671], ["S", "8j", 0.0604, 0.2569, 0.3284]], "relaxed_in": "r²SCAN+rVV10", "before_relaxation": {"source": "a calculated one from the Alexandria database", "space_group": "C2/m", "cell": {"a": 12.675, "b": 7.331, "c": 7.585, "beta": 124.18}, "sites": [["Ba", "4i", 0.2461, 0, 0.7291], ["Pb", "2a", 0, 0, 0], ["U", "2d", 0, 0.5, 0.5], ["S", "4i", 0.2708, 0, 0.1682], ["S", "8j", 0.0614, 0.2584, 0.3303]]}}, "values": {"formation_energy_eV_per_atom": -1.687, "energy_above_hull_meV_per_atom": 27, "cohesive_energy_eV_per_atom": 4.89, "band_gap_eV": 0.77, "gap_is_direct": true, "least_direct_gap_eV": 0.77, "density_g_per_cm3": 5.38, "volume_Å3_per_atom": 28.16, "magnetic_order": "none", "formation_energy_with_spin_orbit_eV_per_atom": -1.679, "band_gap_with_spin_orbit_eV": 0.55, "least_direct_gap_with_spin_orbit_eV": 0.62, "dimensions_of_bonding": 3, "is_polar": false, "nearest_neighbours_Å": {"U–S": 2.54, "Pb–S": 2.83, "Ba–S": 3.12}, "neighbours": {"Ba": "9 S (5 at 3.12 to 3.23 and 4 at 3.71 to 4.06 Å) [3 more S at 4.32 to 4.44 Å]", "Pb": "6 S (4 at 2.83 and 2 at 2.85 Å) [PbS₆ octahedron, angles 82 to 98°]", "U": "6 S (4 at 2.54 and 2 at 2.55 Å) [US₆ octahedron]", "S1": "1 U at 2.55 Å, 1 Pb at 2.85 Å and 3 Ba (1 at 3.12 and 2 at 3.71 Å)", "S2": "1 U at 2.54 Å, 1 Pb at 2.83 Å and 3 Ba (1 at 3.19, 1 at 3.23 and 1 at 4.06 Å)"}, "lowest_mixture_of_other_formulas": [{"formula": "Ba2US6", "space_group": "P4_2/nmc", "share_of_atoms": 0.45, "formation_energy_eV_per_atom": -1.781, "structure_is_from": "the Materials Project"}, {"formula": "Ba3PbUS6", "space_group": "R-3c", "share_of_atoms": 0.33, "formation_energy_eV_per_atom": -1.985, "structure_is_by_analogy": true}, {"formula": "PbS", "space_group": "Fm-3m", "share_of_atoms": 0.14, "formation_energy_eV_per_atom": -0.671, "structure_is_from": "the Materials Project"}, {"formula": "BaU2S5", "space_group": "P2_1/c", "share_of_atoms": 0.08, "formation_energy_eV_per_atom": -2.038, "structure_is_from": "the Materials Project"}], "energy_above_that_mixture_meV_per_atom": 27}, "notes_on_the_results": {"notes": ["No moments survive from a start with parallel spins.", "The band gap is direct, at Γ. The conduction bands are as low at a point near k = (0.56, 0, −0.48), to within 0.01 eV. Here k is in the reciprocal axes of the conventional cell.", "Spin–orbit coupling changes the gap by at most a third, and on average narrows the direct gaps by under a third of the least one, so the bands are taken not to be inverted by it."]}, "run_times": {"relaxation_and_ground_state": ["The learned potential PET-OMat, first guess at the structure, which DFT may not use (10 atoms): 7 s on 4 vCPUs (Intel Xeon).", "r²SCAN+rVV10 single point, 3 runs (10 atoms): from 10 s (48 k-points) to 14 s (5×5×5 k-mesh) on 4 vCPUs, summing to 36 s.", "r²SCAN+rVV10 single point (10 atoms, 6×6×6 k-mesh): 7 s on 16 vCPUs (AMD EPYC).", "r²SCAN+rVV10 relaxation (10 atoms, 4×4×4 k-mesh, 7 steps): 50 s on 16 vCPUs (AMD EPYC).", "r²SCAN+rVV10 single point with band energies, 2 runs (10 atoms, 100 k-points): 7 s (bands at 23 k-points) and 10 s (bands at 115 k-points) on 16 vCPUs (AMD EPYC).", "r²SCAN+rVV10+SOC single point with band energies, 2 runs (10 atoms, 48 k-points): 11 s (bands at 11 k-points) and 28 s (with a search for the band edges over many further k-points) on 16 vCPUs (Intel Xeon).", "Together these used 33 vCPU-minutes."]}}